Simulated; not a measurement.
{"formula": "Mg3CrHf2N6", "space_group": "C2/m", "property": "magnetic moments under pressure", "method": {"name": "r²SCAN, from cells of slightly less and more volume with the shape and atoms relaxed, at 0 K", "program": "dft", "known_error": "In our tests of r²SCAN on three strongly magnetic metals, the net moment's fall with pressure was within 12% of the measured one in two of them, but three times too small in YFe₂, and in 29 crystals whose d ln m/d ln V was 1 or more, another meta-GGA found no magnetic order in half, and typically differed by a factor of two in the rest."}, "notes": ["The values leave out spin–orbit coupling.", "The remaining notes are on the crystal's structure and ground state.", "r²SCAN can give a metal moments that are too large, or that the real one lacks, and can choose the wrong order."], "caution": "Some of these results are doubtful; see the notes after them.", "values": {"log_moment_slope_with_log_volume": 1.11, "hydrostatic_bulk_modulus_GPa": 197}, "structure": {"cell": {"a": 13.533, "b": 3.12, "c": 6.197, "beta": 103.72}, "sites": [["Mg", "2a", 0, 0, 0], ["Mg", "4i", 0.3376, 0, 0.6679], ["Cr", "2c", 0, 0, 0.5], ["Hf", "4i", 0.3369, 0, 0.1768], ["N", "4i", 0.1595, 0, 0.5822], ["N", "4i", 0.1676, 0, 0.0769], ["N", "4i", 0.4987, 0, 0.2715]], "relaxed_in": "r²SCAN", "starting_structure": "a calculated one from the Alexandria database"}, "ground_state": {"method": "r²SCAN", "program": "dft", "energy_above_hull_meV_per_atom": 62, "magnetic_order": "ferromagnetic", "kind_of_order_is_decided_in_this_method": false}, "notes_on_the_results": {"notes": ["With 2% less and more volume (steps of 0.02 in ln V), and the shape and atoms relaxed, in the same magnetic order, the pressure changes by +4.10 and −3.77 GPa, which is a bulk modulus of 197 GPa. Each 1% of volume changes a by 0.36%, b by 0.30% and c by 0.36%, and the angles too.", "The integral of the spin density's size, which is 0.25 μB per atom, changes by −2.19% when squeezed and by +2.27% when stretched, so d ln m/d ln V is 1.11. The net moment doesn't change.", "Its elastic constants didn't settle whether the structure is mechanically stable, and these results are for it with its symmetry kept.", "The remaining notes are on the crystal's structure and ground state.", "The magnetic order is undecided, since the lowest states are too close to rank with confidence.", "The ground state's Fermi level lies about 0.4 eV below a gap of about 0.9 eV, with 1 hole between them for every 12 atoms.", "Without a U, r²SCAN may turn an insulating nitride with moments into a metal: in our tests HSE06 opened a gap of over 0.3 eV in 12 of 40 such metals."]}, "run_times": {"this_property": ["r²SCAN relaxation in a fixed cell, 7 runs (12 atoms, 756 k-points, spin-polarised): from 18 s (1 step) to 91 s (4 steps) on 16 vCPUs, summing to 7.2 min."]}}